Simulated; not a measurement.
{"formula": "TlCdPS4", "space_group": "P2_1/m", "property": "band gap", "method": {"name": "HSE06, without phonons or spin–orbit coupling, but for the values that name the coupling", "program": "dft", "known_error": "In our tests on 150 semiconductors to which it gave 1 to 4 eV, HSE06 missed the measured gap by 0.3 eV on average, and was up to about 1 eV too narrow in ionic ones."}, "notes": ["HSE06's band edges were sought on its k-mesh, at points where the ground state's bands lie at or near their edges, and where its own levels pointed to a narrower gap. So a place that symmetry doesn't fix is usually taken from those bands, and is only rough.", "The change that spin–orbit coupling makes to the gap is from HSE06 made self-consistent with it.", "In our tests on 16 gaps under 4 eV, HSE06 with the coupling was 0.2 eV narrower than measured on average, and it can be 1 eV narrower in an ionic crystal.", "Coordinates of k are in the reciprocal axes of the conventional cell."], "caution": "The crystal's structure or ground state is in some doubt; see the notes after the results.", "values": {"band_gap_eV": 2.21, "gap_type": "indirect, but nearly direct", "valence_top_at": "near k = (0, 0.18, 0.5)", "conduction_bottom_at": "zone-boundary point k = (0, 0, 0.5)", "least_direct_gap_eV": 2.23, "least_direct_gap_at": "zone-boundary point k = (0, 0, 0.5)", "band_gap_with_spin_orbit_eV": 2.14, "least_direct_gap_with_spin_orbit_eV": 2.16}, "structure": {"cell": {"a": 6.204, "b": 6.642, "c": 8.318, "beta": 107.43}, "sites": [["Tl", "2e", 0.2476, 0.25, 0.0667], ["Cd", "2e", 0.2342, 0.25, 0.5492], ["P", "2e", 0.7898, 0.25, 0.6777], ["S", "2e", 0.5823, 0.25, 0.4357], ["S", "2e", 0.6073, 0.25, 0.8427], ["S", "4f", 0.0077, 0.007, 0.7152]], "relaxed_in": "r²SCAN+rVV10", "starting_structure": "a calculated one from the Alexandria database"}, "ground_state": {"method": "r²SCAN+rVV10", "program": "dft", "energy_above_hull_meV_per_atom": 17, "band_gap_eV": 1.72, "band_gap_with_spin_orbit_eV": 1.66, "magnetic_order": "none"}, "notes_on_the_results": {"notes": ["At their nearest, the two edges' k-points lie 0.17 Å⁻¹ apart.", "The remaining notes are on the crystal's structure and ground state.", "The crystal's relaxation moved far from the starting structure."]}, "run_times": {"this_property": ["HSE06 single point with band energies, 2 runs (14 atoms): 19 s (18 k-points, bands at 1 k-point) and 24 s (30 k-points, bands at 8 k-points) on 16 vCPUs (Intel Xeon).", "HSE06+SOC single point with band energies (14 atoms, 18 k-points, bands at 1 k-point): 65 s on 16 vCPUs (Intel Xeon).", "Together these used 29 vCPU-minutes."]}}